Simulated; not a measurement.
{"formula": "Cs3LaAc2Te6", "space_group": "C2/m", "property": "refractive index and optical absorption", "method": {"name": "r²SCAN+rVV10 by independent particles, moved to HSE06's gap, without excitons, local fields, phonons or spin–orbit coupling", "program": "dft", "known_error": "In our tests on 54 crystals with direct gaps over 1.2 eV, it missed the refractive index measured below the gap by 3% on average, while Abbe numbers were about a quarter too high, and absorption near the edge was often only half the measured."}, "notes": ["If p, d or f levels of Te form a band edge, spin–orbit coupling mixes them, which can brighten a weak or forbidden transition, though not one that parity forbids. r²SCAN+rVV10 misplaces the f levels of La, so the transitions from or to them are unreliable.", "The onsets share the error of HSE06's gap. In our tests on 150 semiconductors to which it gave 1 to 4 eV, HSE06 missed the measured gap by 0.3 eV on average, and was up to about 1 eV too narrow in ionic ones.", "Coordinates of k are in the reciprocal axes of the conventional cell.", "The remaining notes are on the crystal's structure and ground state.", "The gap in r²SCAN+rVV10 is typically 20 to 30% too narrow, by our tests.", "With spin–orbit coupling a gap in r²SCAN+rVV10 is usually too narrow, so it needn't be nearer the real one than the gap without."], "caution": "Some of these results are doubtful; see the notes after them.", "structure": {"cell": {"a": 8.352, "b": 14.466, "c": 9.3, "beta": 107.42}, "sites": [["Cs", "2a", 0, 0, 0], ["Cs", "4g", 0, 0.3314, 0], ["La", "2d", 0, 0.5, 0.5], ["Ac", "4h", 0, 0.1664, 0.5], ["Te", "4i", 0.2418, 0, 0.7034], ["Te", "8j", 0.2305, 0.3369, 0.7025]], "relaxed_in": "r²SCAN+rVV10", "starting_structure": "a calculated one from the Alexandria database"}, "values": {"refractive_index_at_long_wavelengths": 2.34, "electronic_permittivity": 5.47, "refractive_index_at_589_nm": 2.56, "refractive_index_at_589_nm_by_polarisation": {"perpendicular to the ab plane": 2.45, "along b": 2.61, "along a": 2.61}, "birefringence_at_long_wavelengths": 0.095, "birefringence_at_589_nm": 0.158, "abbe_number": null, "onset_of_direct_absorption_at_1_per_μm_eV": 2.8, "onset_above_band_gap_eV": 0.39, "onset_of_direct_absorption_at_10_per_μm_eV": 2.92, "direct_absorption_at_589_nm_per_μm": 0, "efficiency_of_an_ideal_solar_cell_0.5_μm_thick_by_direct_absorption_percent": 6.1}, "ground_state": {"method": "r²SCAN+rVV10", "program": "dft", "energy_above_hull_meV_per_atom": 1, "magnetic_order": "none"}, "notes_on_the_results": {"notes": ["Every transition is moved up by 0.39 eV, which makes the least direct gap 2.69 eV, as in HSE06. The band gap in HSE06 is 2.41 eV, and without phonons nothing is absorbed between the two.", "The transition across r²SCAN+rVV10's least direct gap, at a point near k = (0.5, 0.35, −0.45), is forbidden or nearly so: its Kane energy 2|p|²/m is under 0.01 eV. The first transition at that point whose mean Kane energy is 1 eV or more lies 0.16 eV higher.", "The polarisations' onsets lie close together: their spread, from where one reaches 1 per μm to where all do, is 0.05 eV.", "Up to 10 eV, the mean ε₂, smoothed by 0.1 eV, has peaks of 5.9 at 3.7 eV and 8.5 at 5.4 eV.", "The mean index rises by 0.2543 from 656 to 486 nm, for an Abbe number of 6.1, which doesn't count, since the crystal absorbs at or near those wavelengths.", "Sunlight (AM1.5G) offers 7.4 mA/cm² above the band gap of 2.41 eV, of which a film 500 nm thick on a mirror, with no reflection at its front, absorbs 3.2 by direct transitions. With only the radiative loss of a perfect absorber with that gap, a film's efficiency would be 6.1%.", "Spin–orbit coupling, which is left out, narrows the least direct gap by 0.18 eV, and may move the onsets by as much. A solar cell's efficiency could be far from this one."]}, "run_times": {"this_property": ["HSE06 single point with band energies (12 atoms, 18 k-points, bands at 6 k-points): 37 s on 32 vCPUs (Intel Xeon).", "r²SCAN+rVV10 single point with independent-particle optics, 2 runs (12 atoms, 32 k-points): 2.1 min (1 k-point for the optics, 64 empty bands) and 23 min (124 empty bands, k·p interpolation between the k-points) on 4 vCPUs (Intel Xeon).", "Together these used 2.0 vCPU-hours."]}}